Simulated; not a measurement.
{"formula": "Sr2Mg2Sb3", "space_group": "C2/m", "property": "band gap under pressure", "method": {"name": "r²SCAN+rVV10, from cells of slightly less and more volume with the shape and atoms relaxed, at 0 K", "program": "dft", "known_error": "In our tests of r²SCAN on nine mostly stiff crystals without moments, the gap's dE/d ln V was on average 1.0 eV from the measured one and its dE/dP 7 meV per GPa, though a soft crystal's error per GPa can be many times that."}, "notes": ["The slopes leave out spin–orbit coupling, which can change them.", "The remaining notes are on the crystal's structure and ground state.", "Without spin–orbit coupling, a narrow gap in r²SCAN+rVV10 of a compound of Sb, Te, Hg or Tl can be too wide as well as too narrow."], "caution": "Some of these results are doubtful; see the notes after them.", "structure": {"cell": {"a": 17.389, "b": 4.718, "c": 13.083, "beta": 125.79}, "sites": [["Sr", "4i", 0.1091, 0, 0.4581], ["Sr", "4i", 0.233, 0, 0.832], ["Mg", "4i", 0.0859, 0, 0.1568], ["Mg", "4i", 0.4582, 0, 0.1834], ["Sb", "4i", 0.1197, 0, 0.9678], ["Sb", "4i", 0.3435, 0, 0.6894], ["Sb", "4i", 0.4179, 0, 0.3719]], "relaxed_in": "r²SCAN+rVV10", "starting_structure": "a calculated one from the Alexandria database"}, "values": {"gap_slope_with_pressure_meV_per_GPa": -5.1, "gap_slope_with_log_volume_eV": 0.2, "least_direct_gap_slope_with_log_volume_eV": 0.28, "hydrostatic_bulk_modulus_GPa": 39.9}, "ground_state": {"method": "r²SCAN+rVV10", "program": "dft", "energy_above_hull_meV_per_atom": 15, "band_gap_eV": 0.53, "band_gap_with_spin_orbit_eV": 0.51, "magnetic_order": "none"}, "notes_on_the_results": {"notes": ["With 2% less and more volume (steps of 0.02 in ln V), and the shape and atoms relaxed, the pressure changes by +0.83 and −0.77 GPa, which is a bulk modulus of 39.9 GPa. Each 1% of volume changes a by 0.37%, b by 0.28% and c by 0.30%, and the angles too.", "The r²SCAN+rVV10 gap changes by −5 meV when squeezed and by +3 meV when stretched, so dE/d ln V is 0.20 eV and dE/dP is −5.1 meV per GPa.", "The least direct gap changes by −7 meV when squeezed and by +4 meV when stretched, so its dE/d ln V is 0.28 eV and its dE/dP is −7.0 meV per GPa.", "A slope of under 1 eV in the volume is within the method's error, so even its sign is unsure."]}, "run_times": {"this_property": ["r²SCAN+rVV10 relaxation in a fixed cell, 7 runs (14 atoms, 108 k-points): from 20 s (3 steps) to 34 s (4 steps) on 16 vCPUs (AMD EPYC), summing to 3.0 min.", "r²SCAN+rVV10 single point with band energies, 3 runs (14 atoms, 81 k-points, bands at 28 k-points): 12 to 14 s each on 16 vCPUs (AMD EPYC), summing to 39 s.", "Together these used 59 vCPU-minutes."]}}